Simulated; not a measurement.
{"series": "the reactions of one N vacancy (at N98, a vacancy of N) in a stack of Al₂SiO₅ on GaN(0001), by the reagent", "what_changes": "the reagent", "about": "These values are gathered from the members' own records, and the series may have further members that aren't given here. A pair of members is compared in the methods that have both. The methods disagree on it if two put it in opposite orders, each by more than any stated margin, and it's otherwise too close to tell if one is within that margin. Signs are counted likewise. A percentage is null where the mean size is within the margin. Agreement between methods doesn't show that they're right.", "quantities": [{"quantity": "the barrier from the start, in eV", "methods_and_checks": ["Plane-wave PAW DFT, with waves that fade out about a cutoff of 510 eV and end at 561, the one k-point (¼, ¼, ¼) and 0.01 eV of Gaussian smearing. A learned potential proposed each route, and r²SCAN and HSE06 each relaxed its ends and its elastic band, unless a member's note says otherwise. The other hybrids are single points on HSE06's path, and the other functionals on r²SCAN's. Each member has its own lowest route, so the partner atoms can differ, as well as what the series changes. A route has a start and an end. Each is this route's own local minimum, with the reactants or the products side by side, and their lowest form can lie well under it. Against 10 measured activation energies of H₂'s reaction with dangling bonds and of the H's loss, with zero-point terms, HSE06 was 0.35 eV off on average (16% of their size). That missed our marks, but beat predicting no change between like cases. The others' mean misses were: HISS 0.36 eV (17%), r²SCAN 0.39 eV (18%). At the Si and Ge of a channel, its barriers counted from H₂ in the gas were on average 0.33 eV too low (21%), and its energies to free an H atom 0.48 eV too high (18%). Some of the measured barriers count from H₂ dissolved in the oxide, which could move that first error by 0.1 eV (6%) either way. Those are all in Si, SiGe, SiC or SiO₂, and no other material's, passivant's or step's energy was checked."], "members": [{"member": "H that leaves", "note": "The step is H in the N vacancy → the vacancy + H on a nearby anion, in a cell of charge +2.", "HSE06": 2.25, "HISS": 2.53, "r²SCAN": 2.19}, {"member": "H₂", "note": "The step is the N vacancy + H₂ → 2 H on its cations, in a cell of charge +1. In HSE06 and r²SCAN the start's H₂ is stretched, so it is bound to the site and not free. In HSE06 the path from the start has to climb at least 0.37 eV out of a well past the top, which is more than its barrier. So no rate is given that way. In HSE06 the path passes a well of at least 0.37 eV, so it is more than one step, and only one of its tops was climbed. In r²SCAN the start lies under 0.03 eV below the top, and so is hardly a minimum. In r²SCAN the path from the start has to climb at least 0.26 eV out of a well past the top, which is more than its barrier. So no rate is given that way. In r²SCAN the path passes a well of at least 0.26 eV, so it is more than one step, and only one of its tops was climbed.", "HSE06": 0.06, "HISS": 0.04, "r²SCAN": 0.03}], "agreement": {"margin": 0.05, "all methods": {"on_each_member's_sign": {"agree": 1, "disagree": 0, "too_close_to_tell": 1}, "on_each_pair's_order": {"agree": 1, "disagree": 0}}, "HISS against HSE06": {"on_each_member's_sign": {"agree": 1, "disagree": 0, "too_close_to_tell": 1}, "on_each_pair's_order": {"agree": 1, "disagree": 0}, "mean_difference": 0.13, "mean_absolute_difference_as_percent_of_the_mean_size": 13.0, "mean_absolute_difference_in_changes_between_members_as_percent_of_their_mean_size": 13.7}, "r²SCAN against HSE06": {"on_each_member's_sign": {"agree": 1, "disagree": 0, "too_close_to_tell": 1}, "on_each_pair's_order": {"agree": 1, "disagree": 0}, "mean_difference": -0.045, "mean_absolute_difference_as_percent_of_the_mean_size": 3.9, "mean_absolute_difference_in_changes_between_members_as_percent_of_their_mean_size": 1.4}}}, {"quantity": "the reverse barrier, in eV", "methods_and_checks": ["Plane-wave PAW DFT, with waves that fade out about a cutoff of 510 eV and end at 561, the one k-point (¼, ¼, ¼) and 0.01 eV of Gaussian smearing. A learned potential proposed each route, and r²SCAN and HSE06 each relaxed its ends and its elastic band, unless a member's note says otherwise. The other hybrids are single points on HSE06's path, and the other functionals on r²SCAN's. Each member has its own lowest route, so the partner atoms can differ, as well as what the series changes. A route has a start and an end. Each is this route's own local minimum, with the reactants or the products side by side, and their lowest form can lie well under it. Against 10 measured activation energies of H₂'s reaction with dangling bonds and of the H's loss, with zero-point terms, HSE06 was 0.35 eV off on average (16% of their size). That missed our marks, but beat predicting no change between like cases. The others' mean misses were: HISS 0.36 eV (17%), r²SCAN 0.39 eV (18%). At the Si and Ge of a channel, its barriers counted from H₂ in the gas were on average 0.33 eV too low (21%), and its energies to free an H atom 0.48 eV too high (18%). Some of the measured barriers count from H₂ dissolved in the oxide, which could move that first error by 0.1 eV (6%) either way. Those are all in Si, SiGe, SiC or SiO₂, and no other material's, passivant's or step's energy was checked."], "members": [{"member": "H that leaves", "note": "The step is H in the N vacancy → the vacancy + H on a nearby anion, in a cell of charge +2.", "HSE06": 1.48, "HISS": 1.62, "r²SCAN": 1.4}, {"member": "H₂", "note": "The step is the N vacancy + H₂ → 2 H on its cations, in a cell of charge +1. In HSE06 and r²SCAN the start's H₂ is stretched, so it is bound to the site and not free. In HSE06 the path from the start has to climb at least 0.37 eV out of a well past the top, which is more than its barrier. So no rate is given that way. In HSE06 the path passes a well of at least 0.37 eV, so it is more than one step, and only one of its tops was climbed. In r²SCAN the start lies under 0.03 eV below the top, and so is hardly a minimum. In r²SCAN the path from the start has to climb at least 0.26 eV out of a well past the top, which is more than its barrier. So no rate is given that way. In r²SCAN the path passes a well of at least 0.26 eV, so it is more than one step, and only one of its tops was climbed.", "HSE06": 1.81, "HISS": 2.04, "r²SCAN": 1.81}], "agreement": {"margin": 0.05, "all methods": {"on_each_member's_sign": {"agree": 2, "disagree": 0}, "on_each_pair's_order": {"agree": 1, "disagree": 0}}, "HISS against HSE06": {"on_each_member's_sign": {"agree": 2, "disagree": 0}, "on_each_pair's_order": {"agree": 1, "disagree": 0}, "mean_difference": 0.185, "mean_absolute_difference_as_percent_of_the_mean_size": 11.2, "mean_absolute_difference_in_changes_between_members_as_percent_of_their_mean_size": 27.3}, "r²SCAN against HSE06": {"on_each_member's_sign": {"agree": 2, "disagree": 0}, "on_each_pair's_order": {"agree": 1, "disagree": 0}, "mean_difference": -0.04, "mean_absolute_difference_as_percent_of_the_mean_size": 2.4, "mean_absolute_difference_in_changes_between_members_as_percent_of_their_mean_size": 24.2}}}, {"quantity": "the reaction energy, in eV", "methods_and_checks": ["Plane-wave PAW DFT, with waves that fade out about a cutoff of 510 eV and end at 561, the one k-point (¼, ¼, ¼) and 0.01 eV of Gaussian smearing. A learned potential proposed each route, and r²SCAN and HSE06 each relaxed its ends and its elastic band, unless a member's note says otherwise. The other hybrids are single points on HSE06's path, and the other functionals on r²SCAN's. Each member has its own lowest route, so the partner atoms can differ, as well as what the series changes. A route has a start and an end. Each is this route's own local minimum, with the reactants or the products side by side, and their lowest form can lie well under it. Against 10 measured activation energies of H₂'s reaction with dangling bonds and of the H's loss, with zero-point terms, HSE06 was 0.35 eV off on average (16% of their size). That missed our marks, but beat predicting no change between like cases. The others' mean misses were: HISS 0.36 eV (17%), r²SCAN 0.39 eV (18%). At the Si and Ge of a channel, its barriers counted from H₂ in the gas were on average 0.33 eV too low (21%), and its energies to free an H atom 0.48 eV too high (18%). Some of the measured barriers count from H₂ dissolved in the oxide, which could move that first error by 0.1 eV (6%) either way. Those are all in Si, SiGe, SiC or SiO₂, and no other material's, passivant's or step's energy was checked."], "members": [{"member": "H that leaves", "note": "The step is H in the N vacancy → the vacancy + H on a nearby anion, in a cell of charge +2.", "HSE06": 0.77, "HISS": 0.91, "r²SCAN": 0.79}, {"member": "H₂", "note": "The step is the N vacancy + H₂ → 2 H on its cations, in a cell of charge +1. In HSE06 and r²SCAN the start's H₂ is stretched, so it is bound to the site and not free. In HSE06 the path from the start has to climb at least 0.37 eV out of a well past the top, which is more than its barrier. So no rate is given that way. In HSE06 the path passes a well of at least 0.37 eV, so it is more than one step, and only one of its tops was climbed. In r²SCAN the start lies under 0.03 eV below the top, and so is hardly a minimum. In r²SCAN the path from the start has to climb at least 0.26 eV out of a well past the top, which is more than its barrier. So no rate is given that way. In r²SCAN the path passes a well of at least 0.26 eV, so it is more than one step, and only one of its tops was climbed.", "HSE06": -1.75, "HISS": -2.0, "r²SCAN": -1.78}], "agreement": {"margin": 0.05, "all methods": {"on_each_member's_sign": {"agree": 2, "disagree": 0}, "on_each_pair's_order": {"agree": 1, "disagree": 0}}, "HISS against HSE06": {"on_each_member's_sign": {"agree": 2, "disagree": 0}, "on_each_pair's_order": {"agree": 1, "disagree": 0}, "mean_difference": -0.055, "mean_absolute_difference_as_percent_of_the_mean_size": 15.5, "mean_absolute_difference_in_changes_between_members_as_percent_of_their_mean_size": 15.5}, "r²SCAN against HSE06": {"on_each_member's_sign": {"agree": 2, "disagree": 0}, "on_each_pair's_order": {"agree": 1, "disagree": 0}, "mean_difference": -0.005, "mean_absolute_difference_as_percent_of_the_mean_size": 2.0, "mean_absolute_difference_in_changes_between_members_as_percent_of_their_mean_size": 2.0}}}]}